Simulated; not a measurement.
{"formula": "K3Sc3CrTe8", "space_group": "R-3m", "property": "electric field gradients and quadrupole couplings", "method": {"name": "r²SCAN+rVV10", "program": "dft", "known_error": "In our tests on 74 crystals, none a known magnet or with a U, 83 quadrupole couplings lay typically 10% from the measured ones, but small ones can be far off, and in four salts with nearly degenerate d orbitals Fe's Mössbauer splittings were mostly 1.6 to 3 times too large."}, "notes": ["The gradients are for atoms at rest. Vzz is the tensor's principal value of largest size. A coupling is the size of eQVzz/h, for the isotope's tabulated quadrupole moment Q (Stone, IAEA, INDC(NDS)-0833, 2021). A site's number counts its element's sites in the structure's order.", "Spin–orbit coupling is left out, which can move the gradients at and beside Te. In our tests it moved some heavy elements' by next to nothing, and Bi's in Bi₂Se₃ by over half.", "The gradients are those of the magnetic state, whose order, uneven filling of the orbitals or slight distortion can give a site a gradient or an asymmetry that the structure's symmetry forbids. Where it makes a site's atoms differ, the largest is given. An NQR line leaves out the hyperfine field of that order, which would split it.", "The remaining notes are on the crystal's structure and ground state.", "r²SCAN+rVV10 can give a metal moments that are too large, or that the real one lacks, and can choose the wrong order."], "caution": "Some of these results are doubtful; see the notes after them.", "values": {"sites": {"K": {"Vzz_1e21_V_per_m2": -1.64, "asymmetry": 0.26, "isotope": "39K", "quadrupole_coupling_size_MHz": 2.39, "highest_NQR_line_MHz": 1.21}, "Sc": {"Vzz_1e21_V_per_m2": 0.75, "asymmetry": 0.9, "Vzz_axis": "at right angles to c", "isotope": "45Sc", "quadrupole_coupling_size_MHz": 3.99, "highest_NQR_line_MHz": 0.78}, "Cr": {"Vzz_1e21_V_per_m2": -1.16, "asymmetry": 0.05, "isotope": "53Cr", "quadrupole_coupling_size_MHz": 4.22, "highest_NQR_line_MHz": 2.11}, "Te1": {"Vzz_1e21_V_per_m2": -5.25, "asymmetry": 0.05}, "Te2": {"Vzz_1e21_V_per_m2": 16.9, "asymmetry": 0.56}}}, "structure": {"cell": {"a": 8.228, "c": 25.143}, "sites": [["K", "9d", 0.5, 0, 0.5], ["Sc", "9e", 0.5, 0, 0], ["Cr", "3a", 0, 0, 0], ["Te", "6c", 0, 0, 0.266], ["Te", "18h", 0.1609, 0.8391, 0.0647]], "relaxed_in": "r²SCAN+rVV10", "starting_structure": "a calculated one from the Alexandria database"}, "ground_state": {"method": "r²SCAN+rVV10", "program": "dft", "energy_above_hull_meV_per_atom": 46, "magnetic_order": "antiferromagnetic"}, "notes_on_the_results": {"notes": ["At K, Cr, Te1 and Te2, a coarser mesh of k-points may change the gradient by up to a quarter, or by 0.04 × 10²¹ V/m² where it is small.", "Where the asymmetry is near 1, Vzz's sign and axis say little.", "The remaining notes are on the crystal's structure and ground state.", "The ground state's Fermi level lies about 0.6 eV below a gap of about 0.7 eV, with 2 holes between them for every 30 atoms.", "Spin–orbit coupling takes the ground state's density of states at the Fermi level from 0.15 to 0.20 per eV per atom."]}, "run_times": {"this_property": ["r²SCAN+rVV10 single point with electric field gradients, 2 runs (30 atoms, spin-polarised): 59 s (98 k-points) and 2.4 min (64 k-points) on 16 vCPUs."]}}